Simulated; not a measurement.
{"formula": "K3Cu2MnCl9", "space_group": "P-3m1", "property": "relaxed structure and formation energy", "method": {"name": "r²SCAN+U (U = 1.7 eV on Mn)", "program": "dft", "known_error": "On oxides and halides with a U in our tests, it missed measured formation enthalpies by 0.03 eV per atom and volumes by 1% on average. Its competing phases and elements may have used any of our builds. Put on one zero, their energies agreed within 0.13 meV per atom in nine of ten, but about one magnetic run in fifty ended in another state."}, "notes": ["A learned potential took the relaxation's first steps, and DFT finished it. No distortion of lower symmetry was looked for, except any that an order of spins or orbitals brings, so the crystal may be unstable against one.", "The hull is built from a list of measured and predicted phases of these elements, in the same method. Most of those were relaxed by a learned potential and then loosely by DFT, which in a few left the potential's cell as it was.", "The energies of the metals with a U, and of O₂, F₂ and Cl₂, each have a shift that is fitted to measured formation enthalpies.", "The states at the Fermi level are averaged over about 0.1 eV.", "A label such as K1 counts that element's sites, in the structure's order.", "The formation energy is relative to bcc K, fcc Cu, Mn's fitted energy and Cl₂'s fitted energy.", "Our list of phases has no other structure of this formula, so none was compared.", "r²SCAN binds monovalent Cu in halides too weakly against divalent Cu and the metal, by 0.3 to 0.5 eV for each Cu atom in our tests against measurement. So it makes the real CuCl, CuBr and CuI unstable, and halides with less Cu too stable.", "r²SCAN+U can choose the wrong magnetic order, or give one to a crystal that really has none."], "caution": "Some of these results are doubtful; see the notes after them.", "values": {"formation_energy_eV_per_atom": -1.512, "energy_above_hull_meV_per_atom": 27, "band_gap_eV": 0.0, "states_at_fermi_level_per_eV_per_atom": 0.16, "unenhanced_sommerfeld_coefficient_mJ_per_K2_per_mol_of_atoms": 0.38, "density_g_per_cm3": 2.96, "volume_Å3_per_atom": 23.13, "magnetic_order": "ferrimagnetic", "kind_of_order_is_decided_in_this_method": true, "net_moment_μB_per_formula_unit": 3.0, "dimensions_of_bonding": 3, "is_polar": false, "nearest_neighbours_Å": {"Cu–Cl": 2.41, "Mn–Cl": 2.46, "K–Cl": 3.41}, "neighbours": {"K1": "12 Cl (6 at 3.44 and 6 at 3.45 Å) [KCl₁₂ cuboctahedron]", "K2": "12 Cl (3 at 3.41, 6 at 3.45 and 3 at 3.49 Å) [KCl₁₂ cuboctahedron]", "Cu": "6 Cl (3 at 2.41 and 3 at 2.44 Å) [CuCl₆ octahedron]", "Mn": "6 Cl at 2.46 Å [MnCl₆ octahedron]", "Cl1": "2 Cu at 2.41 Å (180° apart) and 4 K (2 at 3.41 and 2 at 3.45 Å)", "Cl2": "1 Cu at 2.44 Å, 1 Mn at 2.46 Å (Cu–Cl–Mn 179°) and 4 K (1 at 3.44, 2 at 3.45 and 1 at 3.49 Å)"}, "lowest_mixture_of_other_formulas": [{"formula": "KCuCl3", "space_group": "P2_1/c", "share_of_atoms": 0.667, "formation_energy_eV_per_atom": -1.354, "structure_is_from": "the Materials Project"}, {"formula": "KMnCl3", "space_group": "Pnma", "share_of_atoms": 0.333, "formation_energy_eV_per_atom": -1.909, "structure_is_from": "the Materials Project"}], "energy_above_that_mixture_meV_per_atom": 27}, "structure": {"cell": {"a": 6.89, "c": 8.438}, "sites": [["K", "1a", 0, 0, 0], ["K", "2d", "1/3", "2/3", 0.3276], ["Cu", "2d", "1/3", "2/3", 0.8397], ["Mn", "1b", 0, 0, 0.5], ["Cl", "3e", 0.5, 0, 0], ["Cl", "6i", 0.1684, 0.8316, 0.6687]], "relaxed_in": "r²SCAN+U (U = 1.7 eV on Mn)", "before_relaxation": {"source": "a calculated one from the Alexandria database", "space_group": "P-3m1", "cell": {"a": 6.933, "c": 8.485}, "sites": [["K", "1a", 0, 0, 0], ["K", "2d", "1/3", "2/3", 0.3221], ["Cu", "2d", "1/3", "2/3", 0.8408], ["Mn", "1b", 0, 0, 0.5], ["Cl", "3e", 0.5, 0, 0], ["Cl", "6i", 0.1648, 0.8352, 0.6634]]}}, "notes_on_the_results": {"notes": ["Through its 6 Cl, Cu shares corners with 3 Cu (Cu–Cl–Cu 180°) and 3 Mn. Through its 6 Cl, Mn shares corners with 6 Cu. That count leaves out K.", "Occupations of the d shells' natural orbitals, out of 1 for each spin, with U = 1.7 eV on Mn: Mn, majority 1.00 × 3, 0.93 × 2 and minority 0.13 × 2, 0.04 × 3.", "The electrons with a U may settle in several states, and this is the lowest that a search found in this cell.", "Its Fermi level lies about 1.0 eV below a gap of about 2.1 eV, with 2 holes between them for every 15 atoms.", "The crystal comes out as a metal with its U, which suits insulators: a U favours moments, and an order of charges or orbitals that would open a gap can be missed."]}, "run_times": {"relaxation_and_ground_state": ["The learned potential PET-OMat, first guess at the structure, which DFT may not use (15 atoms): 6 s on 4 vCPUs (Intel Xeon).", "r²SCAN+U single point (15 atoms, 36 k-points, spin-polarised): 2.2 min on 4 vCPUs (AMD EPYC).", "r²SCAN+U single point, 3 runs (spin-polarised, light settings): from 22 s (30 atoms, 50 k-points) to 99 s (30 atoms, 72 k-points) on 16 vCPUs, summing to 2.5 min.", "r²SCAN+U search for the lowest filling of the orbitals, 2 runs (15 atoms, 9 k-points, spin-polarised, light settings): 16 s each on 4 vCPUs (Intel Xeon).", "r²SCAN+U single point, 5 runs (15 atoms, spin-polarised): from 13 s (18 k-points, light settings) to 28 s (100 k-points, light settings) on 4 vCPUs (Intel Xeon), summing to 95 s.", "r²SCAN+U single point, 8 runs (spin-polarised): from 5 s (15 atoms, 144 k-points, light settings) to 71 s (60 atoms, 98 k-points) on 16 vCPUs, summing to 4.0 min.", "r²SCAN+U relaxation (15 atoms, 144 k-points, spin-polarised, 5 steps): 20 s on 16 vCPUs (Intel Xeon).", "r²SCAN+U single point with band energies, 2 runs (15 atoms, 392 k-points, spin-polarised): 21 s (bands at 23 k-points) and 32 s (bands at 104 k-points) on 16 vCPUs.", "Together these used 2.3 vCPU-hours."]}}